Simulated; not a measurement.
{"formula": "Cd2ZnSe2S", "space_group": "Cmc2_1", "property": "point defect", "of": {"defect": "N on S's site"}, "method": {"name": "HSE06 supercell at one k-point, with the atoms held where r²SCAN+rVV10 left them after a search in PBEsol, and corrected for its size", "program": "VASP 6.6.1, with our DFT code for the band gap and the permittivities, and pydefect 0.10.1 for the correction", "known_error": "Only two deep acceptors' levels were checked, which were 0.06 and 0.13 eV deeper than measured; it binds localised holes less deeply than our study in r²SCAN, by up to 2 eV in the widest gaps."}, "notes": ["Charges from +1 to −1 were calculated, in a supercell of 48 atoms whose images lie 9.8 Å apart. There, at one mean-value k-point, away from Γ, VASP relaxed nine defect structures with PBEsol, and then, with r²SCAN+rVV10, the best at each charge that the defect held. A relaxation stops, often at its first step in the second functional, once it is predicted to gain under 4 meV more in the first or 8 meV in the second, and that gain is counted. One that runs out of steps may have up to 50 meV left. The size correction (after Kumagai and Oba) uses a static permittivity of 9.2 to 9.8 by axis.", "Only the nearest neighbours are listed, so longer bonds may be left out.", "The remaining notes are on the crystal's structure and ground state.", "The gap in r²SCAN+rVV10 is typically 20 to 30% too narrow, by our tests."], "structure": {"cell": {"a": 12.505, "b": 7.166, "c": 6.708}, "sites": [["Cd", "8b", 0.1588, 0.1754, 0], ["Zn", "4a", 0, 0.3515, 0.4833], ["Se", "8b", 0.1557, 0.1793, 0.6059], ["S", "4a", 0, 0.3563, 0.1348]], "relaxed_in": "r²SCAN+rVV10", "starting_structure": "a calculated one from the Alexandria database"}, "values": {"host_band_gap_eV": 2.03, "stable_charges": [0, -1], "further_charges_may_be_stable": true, "transition_levels": [{"charges": "0/-1", "above_valence_band_eV": 0.26, "below_conduction_band_eV": 1.77}]}, "ground_state": {"method": "r²SCAN+rVV10", "program": "our DFT code", "energy_above_hull_meV_per_atom": 22, "magnetic_order": "none"}, "notes_on_the_results": {"notes": ["VASP then ran HSE06 on three of the defect's structures and on the perfect cell, with the atoms held. Those are the states that were stable in r²SCAN or might become so, and the hybrid hasn't tested any other charge. The valence-band top is the perfect cell's highest level, moved by r²SCAN's step from its k-point to the true top, and the gap of 2.0 eV is HSE06's by our DFT code.", "As the Fermi level rises through the gap, the defect's charge goes from 0 to −1. (0/−1) lies 0.26 eV above the valence-band top and 1.77 eV below the conduction-band bottom. No positive state was found to be stable in the gap (but no starting structure put a second hole into the first one's distortion).", "Counting from the valence-band top, the study from r²SCAN+rVV10's energies, in the same gap, has (0/−1) at 0.28 eV. That study's energy at a charge of 0 isn't plain r²SCAN's, whose self-interaction tends to spread a carrier. The trapped hole's energy is taken from its orbital, as calculated in the same structure without that carrier.", "At a charge of −1, it has 2 Zn at 1.94 Å and 2 Cd at 2.19 Å, where S had 2 Zn at 2.33 Å and 2 Cd at 2.54 Å. At a charge of 0, with one unpaired electron and 64% of the atoms' spin on one N, it has 2 Zn at 1.98 Å and 2 Cd at 2.27 to 2.40 Å, where S had 2 Zn at 2.33 Å and 2 Cd at 2.54 Å."]}, "run_times": {"this_property": ["Our DFT code, r²SCAN single point, 2 runs (12 atoms): 9 s (36 k-points) and 20 s (128 k-points) on 4 vCPUs (AMD EPYC).", "Our DFT code, r²SCAN single point with band energies, 3 runs (12 atoms, 36 k-points): from 10 s (bands at 4 k-points) to 27 s (bands at 57 k-points) on 4 vCPUs (AMD EPYC), summing to 47 s.", "Our DFT code, HSE06 single point (12 atoms, 36 k-points): 69 s on 16 vCPUs (AMD EPYC).", "Our DFT code, r²SCAN single point with band energies (12 atoms, 64 k-points, bands at 4 k-points): 20 s on 4 vCPUs (AMD EPYC).", "Our DFT code, r²SCAN DFPT Γ-point phonons, permittivity and Born charges with their ground state (12 atoms, 72 k-points, 6×6×6 k-mesh for the density and further k-points of its own for the field's response): 2.7 min on 16 vCPUs (AMD EPYC).", "pydefect, finite-size charge corrections, 13 runs: 2 to 3 s each on 4 vCPUs, summing to 29 s.", "Its runs, timed or not, include those on the perfect crystal, and the semilocal search for the defect's structures."]}}